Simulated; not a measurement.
{"formula": "PdPoCl2", "space_group": "P2_1/m", "property": "one free layer's structure and bands, and the energy to peel it off the crystal", "method": {"name": "r²SCAN+rVV10, with HSE06 for the gap that is marked so", "program": "dft", "known_error": "In our tests its exfoliation energies lay within the wide scatter of measurements for three crystals and 35% under the one measurement for a fourth, the gaps of 11 monolayers were on average a fifth narrower than tunnelling spectra give on a substrate (which itself narrows them), and the ionisation energies of three dichalcogenides were within 0.15 eV of the usual values on a substrate, so that with the narrow gaps their affinities came out 0.4 to 0.6 eV too large, while wide-gap BN's ionisation energy was 1.5 eV too small. Those tests were all without HSE06."}, "notes": ["X lies along the layer's a, and Y along its b.", "Here k is in the reciprocal vectors of the layer's cell.", "The layer's other figures leave out spin–orbit coupling.", "The shortest contact between the crystal's layers is Cl–Cl.", "The layer was relaxed with about 14 Å of vacuum between its images, keeping its symmetry, and wasn't tested for distortions or unstable vibrations. Its cell is converged to about 0.3% by its stress, with any steps made between relaxations in fixed cells.", "The space group and the ground state are the bulk crystal's, as are the sizes of the errors in the later notes, though their warnings about the method hold for the layer too.", "The remaining notes are on the crystal's structure and ground state.", "Nearly all the compounds of Po from which the hull is built are copies of like elements' compounds, so a missing competing phase is likelier than usual."], "caution": "Some of these results are doubtful; see the notes after them.", "values": {"exfoliation_energy_meV_per_Å2": 21.8, "exfoliation_energy_meV_per_atom": 72, "layer_band_gap_eV": 1.63, "layer_gap_is_direct": null, "layer_least_direct_gap_eV": 1.72, "layer_least_direct_gap_at": "a point near k = (0.18, 0.32)", "layer_band_gap_hse06_eV": 2.0, "layer_band_gap_with_spin_orbit_eV": 1.4, "layer_ionisation_energy_eV": 7.24, "layer_electron_affinity_eV": 5.62, "layer_magnetic_order": "none", "layer_thickness_between_outermost_nuclei_Å": 6.54, "layer_strain_when_freed_percent": {"least": -0.9, "greatest": -0.5}, "layer_spacing_in_the_crystal_Å": 7.31, "shortest_contact_between_layers_Å": 3.46}, "structure": {"free_layer": {"layer_group_in_its_standard_setting": "p2_1/m11", "cell": {"a": 3.866, "b": 6.73, "gamma": 90.0}, "columns": ["element", "x", "y", "height_Å"], "atoms": [["Pd", 0.7502, 0.7656, -0.181], ["Pd", 0.2502, 0.2344, 0.181], ["Po", 0.7502, 0.4138, -1.358], ["Po", 0.2502, 0.5862, 1.358], ["Cl", 0.2502, 0.5158, -3.269], ["Cl", 0.2502, 0.9536, -1.432], ["Cl", 0.7502, 0.0463, 1.432], ["Cl", 0.7502, 0.4842, 3.269]], "relaxed_in": "r²SCAN+rVV10"}, "bulk_crystal": {"cell": {"a": 6.791, "b": 3.887, "c": 7.729, "beta": 108.95}, "sites": [["Pd", "2e", 0.2284, 0.25, 0.4805], ["Po", "2e", 0.5155, 0.25, 0.3141], ["Cl", "2e", 0.0138, 0.25, 0.6868], ["Cl", "2e", 0.7049, 0.25, 0.9462]], "relaxed_in": "r²SCAN+rVV10", "starting_structure": "a guess, made by putting other elements into another crystal's structure, with its cell estimated from like compounds, by learned potentials and a fit to DFT's volumes"}}, "ground_state": {"method": "r²SCAN+rVV10", "program": "dft", "energy_above_hull_meV_per_atom": 0, "magnetic_order": "none"}, "notes_on_the_results": {"notes": ["The layer's gap comes out indirect, with its valence top at a point 0.3 of the way from Γ to X and its conduction bottom at a point 0.9 of the way from Γ to X, but by under 0.1 eV, too little for the method to settle.", "In HSE06, by the DFT code, at the same positions and without spin–orbit coupling, the layer's gap is 2.00 eV, indirect by 0.17 eV. The crystal's gap in HSE06 is 1.36 eV.", "In the DFT code's r²SCAN+rVV10, the layer's gap is 1.40 eV with spin–orbit coupling and 1.63 eV without.", "The remaining notes are on the crystal's structure and ground state.", "The crystal's relaxation began in space group P-1 with 8 atoms in the primitive cell, and ended within 0.03 Å of the higher symmetry of space group P2_1/m.", "In our tests on compounds of Rh, Ir, Pd, Pt or Au with oxygen or a halogen, so narrow a gap in r²SCAN+rVV10 was typically 45 to 65% narrower than HSE06's, which may itself be too wide."]}, "run_times": {"this_property": ["r²SCAN+rVV10 single point, 9 runs (8 atoms): from 50 s (96 k-points) to 1.7 min (24 k-points, cell with vacuum) on 4 vCPUs (Intel Xeon), summing to 9.7 min.", "r²SCAN+rVV10 relaxation in a fixed cell, 4 runs (8 atoms, 24 k-points, cell with vacuum): from 82 s to 4.0 min (both of those: 6 steps) on 16 vCPUs (Intel Xeon), summing to 8.7 min.", "r²SCAN+rVV10 single point with band energies, 4 runs (8 atoms): from 26 s (18 k-points, bands at 54 k-points) to 37 s (24 k-points, bands at 66 k-points, cell with vacuum) on 16 vCPUs (Intel Xeon), summing to 2.1 min.", "r²SCAN+rVV10 single point with band energies, 2 runs (8 atoms, bands at 15 k-points): 90 s (18 k-points) and 98 s (24 k-points, cell with vacuum) on 4 vCPUs (Intel Xeon).", "HSE06 single point with band energies, 2 runs (8 atoms): 58 s (18 k-points, bands at 8 k-points, cell with vacuum) and 79 s (84 k-points, bands at 10 k-points) on 16 vCPUs (Intel Xeon).", "r²SCAN+rVV10+SOC single point with band energies, 2 runs (8 atoms, 15 k-points, cell with vacuum): 70 s (bands at 17 k-points) and 3.7 min (with a search for the band edges over many further k-points) on 16 vCPUs (Intel Xeon).", "Together these used 5.6 vCPU-hours."]}}